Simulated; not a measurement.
{"formula": "PdSO4", "space_group": "C2/c", "property": "point defect", "of": {"defect": "Pd vacancy"}, "method": {"name": "r²SCAN supercell at one k-point, searched from several starting structures in PBEsol, corrected for its size, and set against HSE06's band edges", "program": "VASP 6.6.1, with our DFT code for the band edges and the permittivity, and pydefect 0.10.1 for the correction", "known_error": "This sort of defect wasn't checked systematically, but donors' levels deeper than 0.1 eV were 0.4 eV from measured ones on average, and anion vacancies' 0.6 eV, and localised holes were up to 0.8 eV too deep; formation energies were 0.5 eV off for Schottky and Frenkel pairs, nearly all in halides, and a like calculation of neutral oxygen vacancies was 0.8 eV off."}, "notes": ["Charges from +2 to −2 were calculated, in a supercell of 48 atoms whose images lie 9.6 Å apart. There, at one mean-value k-point, away from Γ, VASP relaxed 19 defect structures with PBEsol, and then, with r²SCAN, the best at each charge that the defect held. A relaxation stops, often at its first step in the second functional, once it is predicted to gain under 4 meV more in the first or 8 meV in the second, and that gain is counted. One that runs out of steps may have up to 50 meV left. The size correction (after Kumagai and Oba) uses a static permittivity of 5.1 to 6.4 by axis.", "The remaining notes are on the crystal's structure and ground state.", "In our tests on compounds of Rh, Ir, Pd, Pt or Au with oxygen or a halogen, the gap in r²SCAN was typically 30 to 50% narrower than HSE06's, which may itself be too wide."], "caution": "Some of these results are doubtful; see the notes after them.", "structure": {"cell": {"a": 7.471, "b": 6.02, "c": 7.691, "beta": 99.67}, "sites": [["Pd", "4c", 0.25, 0.25, 0], ["S", "4e", 0, 0.0779, 0.25], ["O", "8f", 0.0135, 0.2173, 0.0932], ["O", "8f", 0.1682, 0.0577, 0.7856]], "relaxed_in": "r²SCAN", "starting_structure": "a calculated one from the Materials Project"}, "values": {"host_band_gap_eV": 3.15, "stable_charges": [0, -1, -2], "further_charges_may_be_stable": true, "transition_levels": [{"charges": "0/-1", "above_valence_band_eV": null, "below_conduction_band_eV": null}, {"charges": "-1/-2", "above_valence_band_eV": 2.13, "below_conduction_band_eV": 1.02, "kind": "hole localised at the defect"}], "formation_energy_with_fermi_level_at_valence_band_top_eV": {"0": null, "-1": 2.92, "-2": 5.06}, "formation_energy_with_fermi_level_in_mid_gap_eV": 1.35, "growth_for_these_energies": {"favours_the_defect": "most", "chemical_potentials_from_elements_at_0_K_eV": {"Pd": -0.59}, "in_equilibrium_with": ["O₂ gas at 1000 K and 1 bar", "solid PdS₂O₇ from the Materials Project"]}, "opposite_growth": {"chemical_potentials_from_elements_at_0_K_eV": {"Pd": 0.0}, "in_equilibrium_with": ["elemental Pd"], "adds_to_formation_energy_eV": 0.59}, "unpaired_electrons": {"-1": 1, "-2": 0}, "capture_of_a_carrier": {"charge_before": -1, "captures": "electron", "zero_phonon_line_eV": 1.02, "relaxation_energy_eV": 0.67, "mean_phonon_energy_meV": 56, "huang_rhys_factor": null, "classical_barrier_to_nonradiative_capture_eV": 0.05, "emission_peak_if_radiative_eV": null, "emission_width_at_300_K_eV": null}}, "ground_state": {"method": "r²SCAN", "program": "our DFT code", "energy_above_hull_meV_per_atom": 9, "magnetic_order": "none"}, "notes_on_the_results": {"notes": ["Aligned by the mean electrostatic potential, HSE06's valence-band top lies 1.03 eV below r²SCAN's, and its conduction-band bottom 0.70 eV above r²SCAN's, whose gap is 1.43 eV with the supercell's settings. Unless it is said below, a deep level stays put while those edges move, so its depth changes by that edge's shift.", "The level (0/−1) isn't given: a further hole may well be held like the one before it, but this method can't show how deeply. At the level (−1/−2) the hole is localised on a single Pd (one with 4 O neighbours). Its energy is taken from the orbital that it empties, in the distorted cell with that orbital filled, since r²SCAN would spread it out, and moves with the valence-band top from r²SCAN to HSE06. It isn't known whether the defect can turn positive.", "At a charge of −2, its 4 nearest O (at first 2.02 Å away) move about 0.15 Å outwards. At a charge of −1 the defect has the localised hole. 73% of its orbital is on one Pd, with 15% in all on two O nearby. The Pd's 4 bonds to O, of 2.02 to 2.05 Å, lengthen by 0.01 Å. Farther out, two O at 2.98 Å move most, by 0.46 to 0.50 Å inwards.", "At a charge of −1 the defect can capture an electron from the conduction-band bottom, which frees 1.02 eV. The atoms then move, by 4.1 amu^½ Å in mass-weighted distance, and give 0.67 eV to phonons, so the emission peaks at 0.35 eV. Of that relaxation, 0.08 eV is the correction for the cell's size, mostly for the ions' polarisation beyond it. The motion and its forces are only those within the cell. By the forces that set off that motion, the phonons' mean energy is 56 meV, and so the Huang–Rhys factor is 12. That makes the band 0.45 eV wide at half its height in the cold, and 0.51 eV at 300 K. The two states' parabolas cross 0.05 eV up, which is the classical barrier to capture without light. Any error in HSE06's gap passes into these energies. Stiff modes rule the phonons' mean energy, and far softer ones the atoms' motion, so that Huang–Rhys factor can't be trusted. By these energies so much of what the capture frees goes to phonons that it would hardly give light, so its peak and width are only for information. The electron is taken from its band's edge, though by this method it first traps itself in this crystal, by 0.50 eV, which would lower the zero-phonon line by as much. In our tests in GaN, this method's emission peaks were 0.15 to 0.9 eV too low.", "At a charge of 0 at least one starting structure didn't settle, or rearranged the whole cell, and is left out. At a charge of 0 or above, the vacancy's holes can bond the anions around it in many ways. So further starting structures brought those anions together, or moved one towards the empty site. The most promising new structures, if any, were also relaxed in r²SCAN, and count where it finds them clearly lower. A still lower one isn't ruled out.", "These further numbers aren't settled. By r²SCAN's own states, at 0 and −2, without the trapped one, (0/−2) lies 0.78 eV above the valence-band top.", "These numbers aren't settled, and are only for information. With the Fermi level at the valence-band top, the formation energy came out at 2.67 eV or less at a charge of 0. A bound isn't a run's energy, but that of the next charge with a weakly bound carrier added.", "O₂ is taken as no richer than at 1000 K and 1 bar, and all else is at 0 K. With the Fermi level less than 0.63 eV below the conduction-band bottom its energy is below zero, so it would form until it had pushed the Fermi level back.", "The size correction reaches 2.4 eV, so the energy at a charge of −2 is less sure. In such a compound of Pd, HSE06's gap may be too wide as well as too narrow, and the levels' depths err with it. The edges' error also passes into the formation energies of charged states, and of those with a shallow or localised carrier.", "The remaining notes are on the crystal's structure and ground state.", "The crystal lies 9 meV per atom above another structure of this formula, one from OQMD in space group P4_2/m."]}, "run_times": {"this_property": ["Our DFT code, r²SCAN single point (12 atoms, 63 k-points): 6 s on 4 vCPUs (Intel Xeon Platinum 8488C).", "Our DFT code, HSE06 single point (12 atoms, 108 k-points): 41 s on 16 vCPUs (Intel Xeon).", "Our DFT code, r²SCAN single point with band energies (12 atoms, 108 k-points, bands at 4 k-points): 6 s on 4 vCPUs (AMD EPYC 9R45).", "Our DFT code, r²SCAN DFPT Γ-point phonons, permittivity and Born charges with their ground state (12 atoms, 147 k-points, further k-points of its own for the field's response): 6.8 min on 4 vCPUs (AMD EPYC 7R43).", "pydefect, finite-size charge corrections, 23 runs: 2 to 5 s each on 4 vCPUs, summing to 69 s.", "Its runs, timed or not, include those on the perfect crystal, and any on an element, but not those behind its hull of competing phases."]}}